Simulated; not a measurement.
{"material": "amorphous SiO₂/largely crystalline HfO₂ with an oxide layer of 75% Ge and 25% Sr", "family": "dipole layers between amorphous silica and largely crystalline hafnia", "design": {"dopant": "Ge", "codopant": "Sr", "share": 25}, "added_cations_1e14_per_cm2": {"Ge": 5.44, "Sr": 1.81}, "method": "Learned potentials made this structure. NEP89 quenched the two films, and PET-MAD relaxed them, and then, with every mass set to 25 u, melted the middle of the stack at 5000 K, held it at 3200 K for 4.5 ps, cooled it to 1400 K in 9 ps and then to 100 K, and relaxed it. r²SCAN at 500 eV (PAW, Γ point, dipole correction) then relaxed it for up to 12 steps, towards 0.12 eV/Å. Atoms tagged 0 stayed where the potentials put them, and those tagged 2 moved as one body. The undoped stacks' and crystalline oxides' values were calculated beforehand in the DFT code, with the same PAW files. A threshold shift is the vacuum step of a blank, which is the same stack with a layer of HfO₂, less this stack's.", "check_against_measurements": "This method missed its check: for six elements, differences between mean shifts were 0.32 V off, where 0.25 was allowed and predicting no change gives 0.44. That supports a large change's direction, and not its size. The other quantities are unchecked. No measured shift was compared for Ge. Measured with Sr alone, in other stacks: the most negative of five caps of unknown dose (Kirsch et al., Applied Physics Letters, 2008), whose shifts were 0.25 to 0.6 V in size (Sivasubramani et al., VLSI Symposium 2007).", "limits": "There is no silicon channel, gate metal or fixed charge, and the layer was put at the interface by hand. The potentials have no explicit long-range electrostatics. PET-MAD's energies favour large dipoles more than r²SCAN's do, so it probably exaggerates differences between layers. The slab's free faces can set its gap. The melt's height is fixed by an assumed volume for each oxide, which the added thickness mostly repeats.", "note": "This is one small glass. Its step scatters from glass to glass by 0.6 to 1.2 V, depending on the layer, so only the mean of many is a prediction. A state's shares are as the DFT code divides it among the atoms, and another division would give other shares.", "zero_of_the_shifts": "The blank only adds HfO₂ to HfO₂, which should shift nothing, yet its vacuum step lies 0.26 ± 0.05 V from that of the stack with no layer, for an unknown cause. So the zero of these shifts is unsure by about that much, and those from the blank were mostly more negative than the measured ones.", "threshold_shift_of_all_cells_V": {"mean": -0.5, "standard_error": 0.07, "cells": 128, "mean_from_the_stack_with_no_layer": -0.235}, "r2SCAN": {"vacuum_step_hafnia_less_silica_eV": -1.918, "slab_gap_eV": 3.738, "highest_filled_state_shares": {"O": 0.95, "Si": 0.05, "Hf": 0.0, "Sr": 0.0, "Ge": 0.0}, "lowest_empty_state_shares": {"O": 0.49, "Si": 0.0, "Hf": 0.35, "Sr": 0.0, "Ge": 0.15}, "threshold_shift_V": 0.056, "largest_force_left_eV_per_angstrom": 0.259, "dopants": {"Ge": {"effective_coordination_number": 4.05, "oxygen_bond_angstrom": 1.766, "share_of_its_oxygens_on_Si": 0.27, "share_of_its_oxygens_on_Hf": 0.59}, "Sr": {"effective_coordination_number": 5.64, "oxygen_bond_angstrom": 2.635, "share_of_its_oxygens_on_Si": 0.38, "share_of_its_oxygens_on_Hf": 0.46}}, "Si_O_Si_bridges": 45, "oxygens_on_one_Si": 7, "O_O_bonds": 0}, "structure_from_the_learned_potentials": {"cell_angstrom": [10.5, 10.5, 29.0], "elements": "O O O O Si O Si O O O O O Si O O Si Si Si O Si Si O O O Si O Si O O Si O O O Si O O O O O Si Si O O Si O O O O O Si Si O O O O O O Si Si O Si O O O Si Si O O Si O O Si O Hf Hf O O O O O O O O O O O O Hf O O Hf Hf O O O Hf Hf O O Hf O Hf Hf O Hf Hf Hf Hf O O Hf O Hf O O O O O O O O O O Hf O O O O Hf Hf Hf Hf O O O O Hf O Hf O O Hf O O O O Sr O O O Ge O Ge Sr O O Ge Ge O O O Ge O O Ge O", "tags": "0100111100100001010001101111000100100000111011001000101111110001101011012121122222111221122212221112111211211122221211112111212221121222222121111111111111111111111111", "positions_angstrom": [[7.958, 3.794, 7.703], [6.087, 8.677, 10.179], [5.118, 6.359, 5.403], [9.864, 5.05, 6.152], [2.911, 9.64, 9.671], [2.349, 5.804, 11.071], [3.306, 4.486, 10.835], [7.159, 10.167, 12.093], [9.252, 0.925, 7.854], [0.346, 1.408, 5.721], [4.779, 4.817, 11.308], [6.62, 9.999, 7.717], [1.799, 3.466, 8.665], [5.679, 4.941, 7.492], [5.818, 0.955, 5.544], [1.746, 7.332, 11.271], [1.825, 1.175, 6.399], [6.12, 8.937, 11.792], [1.164, 7.209, 6.61], [4.845, 2.131, 6.094], [5.746, 4.946, 5.859], [6.413, 3.762, 9.756], [8.859, 6.45, 13.29], [1.703, 10.051, 6.404], [1.841, 1.986, 10.926], [1.278, 7.545, 12.815], [7.88, 6.478, 12.014], [7.492, 4.925, 11.682], [5.318, 7.782, 7.732], [0.31, 5.913, 7.184], [3.46, 8.271, 6.058], [1.143, 5.137, 14.172], [8.858, 8.914, 8.883], [5.643, 9.071, 8.666], [2.821, 8.508, 10.851], [2.117, 8.838, 8.483], [7.311, 4.863, 5.394], [4.976, 3.59, 5.342], [1.847, 2.175, 7.687], [2.095, 8.552, 6.884], [9.542, 7.527, 9.503], [10.189, 9.247, 17.933], [7.612, 0.757, 9.801], [9.296, 1.217, 6.225], [10.2, 10.488, 13.471], [3.21, 3.989, 9.274], [4.357, 10.012, 8.984], [9.771, 6.56, 8.209], [8.487, 7.001, 10.595], [6.4, 3.652, 8.176], [5.002, 7.804, 6.132], [8.697, 2.614, 5.649], [2.851, 3.073, 11.6], [8.28, 0.032, 5.675], [9.949, 0.01, 10.529], [0.735, 1.698, 12.047], [6.011, 3.274, 15.778], [8.923, 0.022, 9.185], [7.292, 1.121, 11.347], [0.458, 7.579, 10.306], [6.719, 10.214, 6.08], [3.318, 1.574, 5.821], [5.481, 2.404, 7.605], [8.67, 1.704, 12.05], [9.968, 0.712, 12.001], [8.514, 4.124, 6.206], [2.396, 0.603, 10.256], [6.064, 8.851, 5.455], [6.161, 3.904, 11.45], [6.681, 7.554, 12.431], [1.253, 4.799, 7.916], [5.167, 3.109, 14.335], [6.292, 2.261, 21.834], [8.84, 9.231, 19.492], [7.757, 2.259, 23.226], [10.213, 7.576, 19.914], [10.104, 3.968, 19.988], [1.039, 5.762, 21.837], [1.039, 9.266, 21.834], [1.042, 2.265, 21.843], [9.015, 9.275, 21.636], [3.803, 7.515, 23.593], [2.167, 9.597, 18.416], [2.29, 4.52, 19.607], [3.238, 6.941, 14.707], [6.609, 4.007, 23.656], [3.766, 9.276, 21.637], [0.833, 0.528, 18.044], [6.13, 7.414, 16.201], [3.801, 4.013, 23.603], [5.179, 7.51, 22.127], [7.762, 5.758, 23.225], [7.567, 3.974, 19.835], [1.364, 7.514, 23.646], [9.017, 2.262, 21.644], [5.173, 0.512, 22.126], [6.241, 4.001, 18.332], [7.709, 2.663, 17.702], [5.001, 1.504, 14.047], [10.423, 0.515, 22.128], [0.573, 7.554, 15.751], [6.418, 7.34, 18.268], [3.654, 9.077, 19.577], [6.614, 7.51, 23.652], [3.591, 5.919, 19.49], [6.225, 0.269, 18.013], [7.762, 9.263, 23.222], [4.221, 7.862, 16.119], [1.041, 2.543, 14.388], [5.146, 2.143, 18.18], [2.511, 5.762, 23.222], [6.289, 9.261, 21.837], [2.51, 2.263, 23.231], [9.049, 4.014, 23.6], [4.792, 3.828, 19.951], [1.358, 0.512, 23.655], [2.313, 1.962, 18.878], [2.963, 7.109, 17.584], [7.514, 9.072, 17.924], [7.593, 0.573, 19.49], [9.048, 0.511, 23.601], [4.952, 9.132, 17.98], [2.336, 7.496, 19.905], [8.951, 5.758, 19.509], [6.606, 0.512, 23.652], [1.978, 4.026, 16.659], [3.8, 0.515, 23.599], [1.361, 4.016, 23.658], [10.426, 7.515, 22.124], [8.816, 2.286, 19.501], [1.034, 7.648, 18.173], [10.425, 4.011, 22.132], [5.012, 7.511, 19.972], [9.016, 5.764, 21.64], [9.054, 7.516, 23.593], [3.769, 5.76, 21.64], [2.51, 9.266, 23.221], [3.766, 2.267, 21.645], [5.174, 4.008, 22.131], [0.075, 5.775, 18.133], [6.29, 5.758, 21.841], [0.999, 3.899, 18.342], [1.011, 0.397, 16.075], [7.634, 5.688, 17.936], [5.08, 5.66, 18.115], [4.606, 0.493, 19.962], [9.463, 3.972, 13.238], [6.146, 2.186, 11.518], [6.032, 3.838, 13.223], [6.945, 0.607, 16.207], [2.058, 3.846, 14.96], [7.746, 7.444, 19.822], [1.518, 6.874, 14.436], [8.568, 8.012, 15.143], [10.169, 0.505, 19.919], [0.933, 2.891, 9.897], [4.175, 10.484, 13.867], [7.499, 2.256, 15.96], [2.478, 0.23, 13.505], [3.711, 3.792, 14.496], [8.786, 2.645, 14.983], [3.935, 2.191, 19.577], [4.228, 9.674, 15.387], [10.261, 2.284, 18.018], [1.07, 0.775, 14.396], [4.776, 9.454, 12.559]]}, "structure_after_r2SCAN": {"cell_angstrom": [10.5, 10.5, 29.0], "elements": "O O O O Si O Si O O O O O Si O O Si Si Si O Si Si O O O Si O Si O O Si O O O Si O O O O O Si Si O O Si O O O O O Si Si O O O O O O Si Si O Si O O O Si Si O O Si O O Si O Hf Hf O O O O O O O O O O O O Hf O O Hf Hf O O O Hf Hf O O Hf O Hf Hf O Hf Hf Hf Hf O O Hf O Hf O O O O O O O O O O Hf O O O O Hf Hf Hf Hf O O O O Hf O Hf O O Hf O O O O Sr O O O Ge O Ge Sr O O Ge Ge O O O Ge O O Ge O", "tags": "0100111100100001010001101111000100100000111011001000101111110001101011012121122222111221122212221112111211211122221211112111212221121222222121111111111111111111111111", "positions_angstrom": [[7.958, 3.794, 7.703], [6.144, 8.575, 10.115], [5.118, 6.359, 5.403], [9.864, 5.05, 6.152], [2.9, 9.636, 9.678], [2.423, 5.776, 10.99], [3.339, 4.422, 10.843], [7.116, 10.081, 12.045], [9.252, 0.925, 7.854], [0.346, 1.408, 5.721], [4.798, 4.682, 11.413], [6.62, 9.999, 7.717], [1.799, 3.466, 8.665], [5.679, 4.941, 7.492], [5.818, 0.955, 5.544], [1.75, 7.263, 11.2], [1.825, 1.175, 6.399], [6.189, 8.775, 11.722], [1.164, 7.209, 6.61], [4.845, 2.131, 6.094], [5.746, 4.946, 5.859], [6.423, 3.774, 9.748], [8.966, 6.297, 13.246], [1.703, 10.051, 6.404], [1.805, 1.972, 10.946], [1.224, 7.284, 12.752], [7.97, 6.36, 11.989], [7.507, 4.818, 11.708], [5.318, 7.782, 7.732], [0.31, 5.913, 7.184], [3.46, 8.271, 6.058], [1.201, 4.519, 13.92], [8.858, 8.914, 8.883], [5.643, 9.071, 8.666], [2.778, 8.491, 10.847], [2.117, 8.838, 8.483], [7.311, 4.863, 5.394], [4.976, 3.59, 5.342], [1.847, 2.175, 7.687], [2.095, 8.552, 6.884], [9.54, 7.518, 9.487], [10.141, 8.258, 17.473], [7.587, 0.68, 9.76], [9.296, 1.217, 6.225], [10.215, 10.207, 13.179], [3.231, 3.933, 9.281], [4.357, 10.012, 8.984], [9.771, 6.56, 8.209], [8.517, 6.903, 10.558], [6.4, 3.652, 8.176], [5.002, 7.804, 6.132], [8.697, 2.614, 5.649], [2.827, 3.041, 11.619], [8.28, 0.032, 5.675], [10.01, 0.082, 10.405], [0.701, 1.715, 12.107], [6.193, 2.502, 15.598], [8.923, 0.014, 9.145], [7.243, 1.024, 11.291], [0.462, 7.564, 10.269], [6.719, 10.214, 6.08], [3.318, 1.574, 5.821], [5.481, 2.404, 7.605], [8.621, 1.629, 11.978], [9.958, 0.694, 11.9], [8.514, 4.124, 6.206], [2.374, 0.588, 10.278], [6.064, 8.851, 5.455], [6.19, 3.79, 11.422], [6.792, 7.439, 12.396], [1.253, 4.799, 7.916], [5.303, 2.623, 14.174], [6.29, 1.186, 21.353], [8.807, 8.172, 19.033], [7.755, 1.184, 22.746], [10.2, 6.558, 19.445], [10.118, 2.924, 19.53], [1.037, 4.686, 21.356], [1.038, 8.191, 21.353], [1.04, 1.189, 21.363], [9.013, 8.199, 21.155], [3.801, 6.44, 23.112], [2.079, 8.615, 18.138], [2.277, 3.42, 19.271], [3.286, 6.336, 14.273], [6.608, 2.932, 23.175], [3.764, 8.2, 21.156], [0.81, -0.46, 17.654], [6.044, 6.541, 15.757], [3.8, 2.938, 23.123], [5.177, 6.434, 21.646], [7.76, 4.683, 22.745], [7.596, 2.928, 19.323], [1.363, 6.439, 23.165], [9.016, 1.187, 21.164], [5.171, -0.564, 21.645], [6.223, 2.944, 17.837], [7.621, 1.364, 17.349], [5.15, 1.044, 13.792], [10.422, -0.561, 21.648], [0.732, 6.747, 15.605], [6.395, 6.263, 17.747], [3.664, 7.964, 19.077], [6.613, 6.434, 23.171], [3.568, 4.838, 19.009], [6.317, -0.681, 17.545], [7.76, 8.188, 22.742], [4.259, 7.253, 15.699], [1.173, 1.935, 14.809], [5.084, 1.076, 17.656], [2.51, 4.686, 22.742], [6.287, 8.186, 21.356], [2.508, 1.188, 22.75], [9.047, 2.938, 23.119], [4.802, 2.731, 19.462], [1.356, -0.564, 23.174], [2.318, 0.953, 18.35], [3.155, 6.426, 17.233], [7.538, 8.055, 17.408], [7.587, -0.516, 19.105], [9.047, -0.564, 23.12], [5.019, 8.231, 17.573], [2.316, 6.369, 19.456], [8.933, 4.711, 19.023], [6.604, -0.564, 23.171], [2.245, 3.672, 16.532], [3.798, -0.561, 23.119], [1.359, 2.94, 23.177], [10.425, 6.439, 21.643], [8.832, 1.244, 19.066], [1.043, 6.668, 17.727], [10.424, 2.936, 21.651], [5.017, 6.41, 19.487], [9.014, 4.689, 21.159], [9.052, 6.44, 23.112], [3.767, 4.684, 21.159], [2.509, 8.191, 22.74], [3.765, 1.191, 21.164], [5.172, 2.933, 21.65], [0.051, 4.756, 17.709], [6.288, 4.682, 21.36], [1.032, 2.909, 17.926], [0.849, -0.66, 15.658], [7.623, 4.628, 17.439], [5.078, 4.579, 17.649], [4.604, -0.55, 19.501], [9.136, 3.786, 13.416], [6.072, 2.074, 11.371], [6.223, 3.52, 13.224], [7.088, -0.432, 15.628], [2.2, 3.36, 14.836], [7.73, 6.398, 19.309], [1.56, 6.272, 14.145], [8.84, 7.972, 15.1], [10.166, -0.525, 19.46], [0.93, 2.882, 9.898], [4.184, 10.094, 13.725], [7.571, 1.258, 15.555], [2.534, -0.017, 13.307], [3.852, 3.277, 14.37], [8.89, 1.857, 14.745], [3.936, 1.113, 19.101], [4.213, 9.195, 15.194], [10.258, 1.305, 17.566], [1.077, 0.274, 14.225], [4.775, 9.109, 12.416]]}, "run_times": ["melt and quench of 2 cells with the learned potential PET-MAD, 64 runs (166 atoms): 2,012 to 7,295 s each on 4 vCPUs (AMD EPYC, Intel Xeon).", "r²SCAN relaxation, 128 runs (166 atoms): 103 to 1,021 s each on 16 vCPUs (AMD EPYC, Intel Xeon).", "HSE06 single point, 4 runs (166 atoms): 735 to 802 s each on 16 vCPUs (AMD EPYC, Intel Xeon)."]}